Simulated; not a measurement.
{"formula": "Cu2ZnSe3", "space_group": "Cc", "property": "relaxed structure and formation energy", "method": {"name": "r²SCAN", "program": "dft", "known_error": "On compounds other than oxides and halides in our tests, it missed measured formation enthalpies by 0.06 eV per atom and volumes by 1.6% on average. Its competing phases and elements may have used any of our builds. Put on one zero, their energies agreed within 0.13 meV per atom in nine of ten, but about one magnetic run in fifty ended in another state."}, "notes": ["A learned potential took the relaxation's first steps, and DFT finished it. No distortion of lower symmetry was looked for, except any that an order of spins or orbitals brings, so the crystal may be unstable against one.", "The hull is built from a list of measured and predicted phases of these elements, in the same method. Most of those were relaxed by a learned potential and then loosely by DFT, which in a few left the potential's cell as it was.", "In our tests the cohesive energies of 22 transition metals missed by 0.4 eV per atom on average, and a compound carries its elements' errors in proportion.", "The states at the Fermi level are averaged over about 0.1 eV.", "A label such as Cu1 counts that element's sites, in the structure's order.", "The formation energy is relative to fcc Cu, hcp Zn and trigonal Se.", "Our list of phases has no other structure of this formula, so none was compared."], "values": {"formation_energy_eV_per_atom": -0.375, "energy_above_hull_meV_per_atom": 44, "cohesive_energy_eV_per_atom": 3.18, "band_gap_eV": 0.0, "states_at_fermi_level_per_eV_per_atom": 0.66, "unenhanced_sommerfeld_coefficient_mJ_per_K2_per_mol_of_atoms": 1.56, "density_g_per_cm3": 5.66, "volume_Å3_per_atom": 20.98, "magnetic_order": "none", "dimensions_of_bonding": 3, "is_polar": true, "nearest_neighbours_Å": {"Cu–Se": 2.36, "Zn–Se": 2.43}, "neighbours": {"Cu1": "4 Se (3 at 2.36 and 1 at 2.38 Å) [CuSe₄ tetrahedron]", "Cu2": "4 Se (2 at 2.36 and 2 at 2.37 Å) [CuSe₄ tetrahedron]", "Zn": "4 Se (1 at 2.43 and 3 at 2.44 Å) [ZnSe₄ tetrahedron]", "Se1": "2 Cu at 2.37 and 2.38 Å and 2 Zn at 2.43 and 2.44 Å", "Se2": "3 Cu at 2.36 Å and 1 Zn at 2.44 Å", "Se3": "3 Cu (2 at 2.36 and 1 at 2.37 Å) and 1 Zn at 2.44 Å"}, "shortest_distances_of_other_pairs_Å": {"Cu–Cu": 3.86, "Cu–Zn": 3.87, "Zn–Zn": 3.92}, "lowest_mixture_of_other_formulas": [{"formula": "CuSe", "space_group": "P-3m1", "share_of_atoms": 0.667, "formation_energy_eV_per_atom": -0.203, "structure_is_from": "our own calculations"}, {"formula": "ZnSe", "space_group": "F-43m", "share_of_atoms": 0.333, "formation_energy_eV_per_atom": -0.851, "structure_is_from": "the Materials Project"}], "energy_above_that_mixture_meV_per_atom": 44}, "structure": {"cell": {"a": 6.783, "b": 11.681, "c": 6.752, "beta": 109.77}, "sites": [["Cu", "4a", 0, 0.0824, 0], ["Cu", "4a", 0.0047, 0.248, 0.5013], ["Zn", "4a", 0.0024, 0.4148, 0.0016], ["Se", "4a", 0.3722, 0.0871, 0.1191], ["Se", "4a", 0.3742, 0.2555, 0.6293], ["Se", "4a", 0.3847, 0.4172, 0.129]], "relaxed_in": "r²SCAN", "before_relaxation": {"source": "a calculated one from the Alexandria database", "space_group": "Cc", "cell": {"a": 6.851, "b": 11.814, "c": 6.839, "beta": 109.64}, "sites": [["Cu", "4a", 0, 0.0823, 0], ["Cu", "4a", 0.0026, 0.2482, 0.4996], ["Zn", "4a", 0.0024, 0.4146, 0.0015], ["Se", "4a", 0.3721, 0.0873, 0.1191], ["Se", "4a", 0.3731, 0.256, 0.6288], ["Se", "4a", 0.3857, 0.417, 0.1299]]}}, "notes_on_the_results": {"notes": ["Through its 4 Se, each Cu shares corners with 7 Cu (Cu–Se–Cu 110 to 113°) and 5 Zn. Through its 4 Se, Zn shares corners with 10 Cu and 2 Zn (Zn–Se–Zn 107°).", "The relaxed crystal is itself among the listed phases, one from Alexandria.", "No lower state came from starting with parallel or opposed spins."]}, "run_times": {"relaxation_and_ground_state": ["The learned potential PET-MAD, first guess at the structure, which DFT may not use (12 atoms): 15 s on 4 vCPUs (Intel Xeon).", "r²SCAN single point, 3 runs (12 atoms): from 62 s (36 k-points, spin-polarised) to 65 s (160 k-points, light settings) on 4 vCPUs (Intel Xeon), summing to 3.1 min.", "r²SCAN single point, 9 runs: from 25 s (12 atoms, 135 k-points, spin-polarised, light settings) to 44 s (12 atoms, 360 k-points) on 16 vCPUs (Intel Xeon), summing to 4.8 min.", "r²SCAN relaxation (12 atoms, 180 k-points, 4 steps): 33 s on 16 vCPUs (Intel Xeon).", "r²SCAN single point with band energies (12 atoms, 192 k-points, bands at 272 k-points): 95 s on 16 vCPUs (Intel Xeon).", "Together these used 2.1 vCPU-hours."]}}